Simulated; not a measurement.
{"formula": "LaRh3GaB", "space_group": "Cmcm", "property": "Bader charges", "method": {"name": "r²SCAN, with Bader's analysis of the density", "program": "our DFT code", "known_error": "In our tests on over 100 crystals, our DFT code's and VASP's mean charges of an element differed by 0.01 e in the median, and by about 0.3 e at most, in perchlorates, where our DFT code's match a calculation with all the electrons."}, "notes": ["Sites are numbered by element in the order of the structure's list, and are given only where an element's atoms differ by 0.05 e or more.", "A Bader charge is not an oxidation state: in a salt it's usually smaller, and in an alloy it also counts how the atoms share the space.", "Our own script averages the atoms' charges, and gives any maximum of the density on a bond between two like atoms of a non-metal or metalloid to those atoms.", "Electrons between the atoms, as in an electride, count as an atom's unless the density has a maximum there."], "structure": {"cell": {"a": 5.788, "b": 12.218, "c": 5.79}, "sites": [["La", "4c", 0, 0.2486, 0.25], ["Rh", "4c", 0, 0.6865, 0.25], ["Rh", "8e", 0.2548, 0, 0], ["Ga", "4c", 0, 0.8842, 0.25], ["B", "4c", 0, 0.5169, 0.25]], "relaxed_in": "r²SCAN", "starting_structure": "a calculated one from the Alexandria database"}, "values": {"mean_charges_e": {"La": 1.6, "Rh": -0.66, "Ga": 0.22, "B": 0.16}, "charges_of_unlike_sites_e": {"Rh1": -0.95, "Rh2": -0.51}, "mean_basin_volumes_Å3": {"La": 21.3, "Rh": 19.7, "Ga": 14.8, "B": 7.1}}, "ground_state": {"method": "r²SCAN", "program": "our DFT code", "energy_above_hull_meV_per_atom": 72, "magnetic_order": "none"}, "run_times": {"this_property": ["Our DFT code, r²SCAN single point with Bader charges (12 atoms, 480 k-points): 16 s on 16 vCPUs (AMD EPYC)."]}}